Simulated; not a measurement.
{"material": "amorphous Ge₃₄As₁₅Se₅₁", "nominal_atomic_percent": {"As": 15.0, "Ge": 34.0, "Se": 51.0}, "how_its_cells_were_made": "A learned potential (a NEP) cooled 6 melts of about 100 atoms (starting temperature 1200 K) at 0.7 K/ps, under 0.3 GPa, and another, PET-MAD, annealed them. VASP, in r²SCAN+rVV10 without spin, then relaxed each glass's atoms and volume at 0 K. The melts were cooled under a load, which was chosen to bring six trial glasses near their measured densities. So fast a quench leaves more disorder than a real glass has, and the composition may really crystallise or unmix.", "cell": "Number 3 of 6. One cell's values scatter about the glass's.", "atoms_in_the_cell": {"As": 14, "Ge": 33, "Se": 49}, "structure": {"method": "A learned potential's quench, last relaxed in r²SCAN+rVV10 by our DFT code.", "cubic_cell_side_angstrom": 13.863, "positions_angstrom": {"As": [[3.16, 0.86, 0.52], [10.04, 13.73, 0.81], [7.75, 3.25, 10.56], [7.06, 0.96, 11.31], [12.32, 13.57, 4.67], [2.11, 7.25, 9.05], [6.53, 7.49, 13.74], [10.93, 13.69, 8.8], [9.66, 1.2, 2.91], [13.12, 2.85, 1.97], [3.41, 7.91, 3.98], [10.22, 6.71, 7.12], [11.74, 2.02, 3.92], [6.16, 13.28, 3.16]], "Ge": [[3.97, 10.85, 1.08], [9.05, 7.88, 5.33], [12.28, 8.14, 7.21], [3.54, 8.42, 1.57], [5.84, 8.08, 4.24], [1.18, 7.57, 12.45], [8.5, 7.82, 1.9], [5.04, 13.3, 9.03], [0.83, 4.32, 7.84], [9.54, 6.65, 12.81], [4.69, 7.5, 10.11], [2.37, 13.8, 2.68], [11.84, 0.98, 11.68], [8.04, 9.85, 6.39], [0.03, 13.0, 2.92], [12.74, 12.11, 8.01], [2.29, 3.64, 3.26], [5.5, 13.83, 0.81], [8.03, 1.08, 6.89], [5.36, 1.61, 4.1], [13.51, 7.32, 9.26], [10.34, 11.26, 3.62], [4.03, 12.08, 3.25], [5.68, 3.69, 2.69], [5.74, 3.96, 9.18], [3.65, 10.25, 4.91], [11.12, 3.62, 0.65], [2.5, 11.62, 8.31], [0.46, 10.33, 1.07], [2.38, 5.16, 10.53], [12.4, 13.0, 0.92], [7.99, 7.56, 9.66], [12.87, 5.2, 5.02]], "Se": [[6.94, 1.6, 13.68], [10.69, 2.97, 12.27], [0.3, 3.31, 5.79], [7.24, 13.04, 8.36], [3.29, 13.67, 7.45], [9.18, 3.36, 2.02], [10.66, 4.81, 5.72], [2.88, 1.44, 4.45], [6.73, 6.17, 8.27], [0.51, 11.4, 9.6], [10.35, 8.66, 3.46], [1.06, 7.98, 1.04], [3.04, 8.77, 11.77], [4.33, 11.09, 9.71], [7.37, 6.32, 4.61], [13.0, 8.27, 11.41], [3.71, 3.13, 1.08], [11.27, 6.0, 0.42], [8.64, 11.85, 5.41], [1.98, 3.05, 9.47], [1.12, 5.21, 12.54], [8.75, 9.63, 8.67], [13.59, 0.48, 13.2], [2.02, 11.6, 13.74], [12.71, 5.09, 8.94], [4.43, 6.5, 0.51], [7.51, 5.4, 13.19], [2.01, 10.05, 6.6], [5.6, 9.36, 6.34], [13.62, 7.39, 5.37], [12.69, 1.34, 9.5], [12.2, 10.71, 0.18], [4.67, 5.15, 11.21], [4.7, 1.05, 10.75], [6.73, 9.55, 2.62], [9.29, 8.88, 13.59], [4.17, 4.81, 4.31], [13.24, 5.18, 2.68], [0.47, 10.68, 3.4], [0.01, 13.67, 6.52], [2.45, 5.9, 7.14], [8.96, 11.77, 1.59], [10.4, 13.05, 11.08], [5.84, 2.13, 6.39], [6.58, 8.61, 11.37], [11.91, 10.37, 6.5], [9.95, 6.51, 10.49], [8.97, 2.62, 8.6], [5.63, 11.72, 13.49]]}}, "density": {"method": "The volume that VASP's r²SCAN+rVV10 gave after the learned potential's quench.", "known_error": "It was about 4% under the measured density in 32 chalcogenide glasses and films.", "g_per_cm3": 4.56}, "thermal_conductivity": {"method": "Calculated by the harmonic theory of Allen and Feldman, in r²SCAN+rVV10 without spin, by our plane-wave PAW DFT code. That relaxed the cell's atoms again at its volume, to 0.003 eV/Å, and found its force constants by perturbation theory, at 300 eV and Γ. They were interpolated to 4×4×4 wavevectors, with the long-ranged forces of the Born charges. A mode's diffusivity sums its couplings to the others by the heat flux, and we gave that sum's delta function a Gaussian's standard deviation of 0.45 meV, which is four spacings of the lower half of the modes. The modes have Bose–Einstein statistics, and the structure is frozen at every temperature. Anharmonicity, the long free paths of sound waves, any electrons' heat and a film's interfaces are left out.", "known_error": "It usually reads low, and it failed its check on changes. For about 35 chalcogenide glasses and films at room temperature, it gave a median of about 0.75 of the measured value, and 0.6 to 1.15 for eight in ten. Most bulk selenides read about 0.7, as did Ge₂Sb₂Te₅, the best-measured film, while one laboratory's films and two Te-rich glasses mostly read high. It followed the changes among bulk Ge–Ga–Se glasses, but among like tellurides it did worse than assuming none. Other temperatures are unchecked, and many such glasses soften or crystallise below 600 K.", "at_300_k_w_per_m_k": 0.161, "along_x_y_and_z_at_300_k_w_per_m_k": [0.154, 0.145, 0.184], "by_temperature_w_per_m_k": {"100 K": 0.142, "150 K": 0.153, "200 K": 0.157, "250 K": 0.16, "300 K": 0.161, "400 K": 0.162, "500 K": 0.163, "600 K": 0.163}}, "dielectric_response": {"method": "Perturbation theory in r²SCAN+rVV10 by our DFT code, on one shifted k-point, with the ions' part from the harmonic modes at Γ. One soft mode can dominate that part in a cell.", "known_error": "These weren't checked against measurements, and defect levels in a quenched cell's gap can inflate them. In 99 chalcogenide cells the electronic constant was a median 6% above that of a method in VASP, and the static one 9%. In this cell, the program warned that the k-points may be too few for this response.", "electronic_dielectric_constant": 9.04, "static_dielectric_constant": 13.8, "mean_born_charges_e": {"As": 0.62, "Ge": 1.99, "Se": -1.52}}, "run_times": ["r²SCAN+rVV10 relaxation, perturbation theory with a field and Allen–Feldman sums in our DFT code (96 atoms): 777 s on 16 vCPUs (AMD EPYC)."]}